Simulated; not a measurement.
{"formula": "Am2AtBr3", "space_group": "P6_3mc", "property": "magnetic ground state among collinear orders", "method": {"name": "r²SCAN+rVV10", "program": "dft", "known_error": "On compounds of Ce, Yb and the actinides in our tests, it told rightly whether a magnet has a net moment or is an antiferromagnet in 29 of 41, and gave moments to 30 of 43 that have no magnetic order."}, "notes": ["The moments are spins alone, and a site's is that within a sphere whose radius is about 0.4 of its atom's shortest bond.", "A label such as Am1 counts that element's sites, in the structure's order.", "The values with spin–orbit coupling rest on a further run, with no atom moved and the spins started along c. All the others leave it out.", "Nearly all the compounds of Am and At from which the hull is built are copies of like elements' compounds, so a missing competing phase is likelier than usual.", "Spin–orbit coupling, left out unless a result names it, is strong in At. In our r²SCAN tests it raised four astatides' formation energies by 0.2 eV per At atom, lowered KAtF₄'s by as much, and narrowed the astatides' gaps by up to 0.9 eV.", "A partly filled 5f shell has several states in r²SCAN, and a calculation can end in one that is up to 0.1 eV per atom above the lowest, with another gap and another ranking of the magnetic orders. In our tests against measurement, r²SCAN bound trivalent americium too weakly, by about 0.8 eV for each Am atom, and tetravalent by 0.4. So it can make americium divalent where it really isn't.", "The moments on americium are the spins alone, without the orbital moment. In trivalent americium, the usual kind, the orbital moment cancels the spin, so americium may really have no moment.", "r²SCAN puts the filled 5f levels of americium too high and the empty ones too low, so the real gap may be much wider than r²SCAN's, as it was by 1.5 to 2 eV in our tests of three dioxides.", "The ground state's two gaps alone don't show whether spin–orbit coupling has inverted the bands.", "With spin–orbit coupling a gap in r²SCAN+rVV10 is usually too narrow, unless the bands are inverted, so it needn't be nearer the real one than the gap without."], "caution": "Some of these results are doubtful; see the notes after them.", "values": {"magnetic_order": "ferromagnetic", "kind_of_order_is_decided_in_this_method": false, "net_moment_μB_per_formula_unit": 14.0, "magnetisation_T": 0.73, "site_moments_μB": {"Am1": 6.61, "Am2": 6.63, "At": -0.04}, "with_spin_orbit": {"sizes_of_spin_moments_μB": {"Am": 6.45}, "net_spin_moment_μB_per_formula_unit": 13.74}, "without_it_on_the_same_k_points": {"sizes_of_spin_moments_μB": {"Am": 6.62}, "net_spin_moment_μB_per_formula_unit": 14.0}, "list_of_orders": [{"order": "parallel spins", "energy_meV_per_magnetic_atom": 0}, {"order": "spins opposed in none of the Am1–Am1 pairs at 4.48 Å, none of the Am1–Am2 pairs at 6.54 Å and all at 6.83 Å", "energy_meV_per_magnetic_atom": 0.2}, {"order": "spins opposed in none of the Am1–Am1 pairs at 4.48 Å, half of the Am1–Am2 pairs at 6.54 Å and half at 6.83 Å", "energy_meV_per_magnetic_atom": 0.3}]}, "structure": {"cell": {"a": 4.477, "c": 25.694}, "sites": [["Am", "2b", "1/3", "2/3", 0], ["Am", "2b", "1/3", "2/3", 0.266], ["At", "2b", "1/3", "2/3", 0.5802], ["Br", "2a", 0, 0, 0.2049], ["Br", "2a", 0, 0, 0.4404], ["Br", "2b", "1/3", "2/3", 0.8277]], "relaxed_in": "r²SCAN+rVV10", "starting_structure": "a guess, made by putting other elements into another crystal's structure, with its cell estimated from like compounds, by learned potentials and a fit to DFT's volumes"}, "ground_state": {"method": "r²SCAN+rVV10", "program": "dft", "energy_above_hull_meV_per_atom": 74}, "notes_on_the_results": {"notes": ["By their coarse meshes of k-points, the list's energies can be several meV off.", "The lowest orders that were compared lie within 1 meV per magnetic atom of each other, so in this method the crystal would order only below about 10 K, if at all, unless other pairs of spins couple more strongly.", "The magnetic order is undecided, since the lowest states are too close to rank with confidence. One of them has opposed spins and no net moment, and the values are for another.", "This is the lowest state found from ten collinear starts. The list's distances and energies, per Am, are from rougher runs with fewer k-points, on the structure relaxed from parallel spins. With the full k-points, and relaxed only where that promised a gain, the best other state lies 0.2 meV per Am higher. In the rougher runs, an opposed order at +0.7 meV per Am has a gap in r²SCAN+rVV10 that is 0.11 eV wider than parallel spins'. The list leaves out further states, from +0.4 up."]}}